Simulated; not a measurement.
{"formula": "GdFe2Si2", "space_group": "I4/mmm", "property": "surface energy and work function", "of": {"face": "(0 0 1)", "terminations": ["Si, with 2 Fe at 1.41 Å beneath it as cut", "Gd, with Si at 1.21 Å beneath it as cut"]}, "method": {"name": "r²SCAN on a slab", "program": "dft", "known_error": "In our r²SCAN tests on four faces of Fe and Ni, work functions were 0.25 to 1.0 eV too low, and Fe's mean surface energy matched measurement; other magnets' are untested."}, "notes": ["The slab was started in the crystal's magnetic order, and no other was tried at the face.", "The surface stress is rough: in our test on one face of a metal, it went from 0.8 to 1.9 N/m with the mesh and the thickness.", "The moments are sizes, for each element's outermost atoms, however deep those lie. Each is within a sphere whose radius is about 0.4 of its atom's shortest bond, so a change in that bond at the face changes the value by that alone.", "The cut breaks 26.6 Gd–Fe (3.26 Å), 26.6 Gd–Si (3.00 Å) and 6.6 Si–Si (2.43 Å) bonds per nm², for the two new faces together.", "The slab's two sides differ, so its energy and stress are their means, and any pair of numbers is in the order of the terminations.", "The slab is bare and stoichiometric. A learned potential (PET-OMat, with Tb for Gd) chose its cut and starting positions, from which r²SCAN relaxed it, with its middle held. A reconstruction may have been missed, and no other thickness was tried.", "The remaining notes are on the crystal's structure and ground state.", "r²SCAN can give a metal moments that are too large, or that the real one lacks, and can choose the wrong order."], "structure": {"cell": {"a": 3.88, "c": 10.48}, "sites": [["Gd", "2a", 0, 0, 0], ["Fe", "4d", 0, 0.5, 0.25], ["Si", "4e", 0, 0, 0.3842]], "relaxed_in": "r²SCAN", "starting_structure": "a calculated one from the Materials Project", "slab": {"atoms": 15, "thickness_A": 15.7, "surface_cell": {"a": 3.88, "b": 3.88, "gamma": 90.0}}}, "values": {"mean_surface_energy_J_per_m2": 1.95, "work_function_eV": [4.45, 2.53], "mean_tensile_surface_stress_averaged_over_directions_N_per_m": 0.3, "outer_atoms_move_out_from_slab_middle_A": [{"Si": -0.26}, {"Gd": -0.2}], "moment_within_spheres_of_topmost_atoms_μB": [{"Fe": 2.18, "Gd": 7.09}, {"Fe": 2.63, "Gd": 7.09}], "their_moment_within_spheres_in_the_crystal_μB": [{"Fe": 2.56, "Gd": 7.08}, {"Fe": 2.56, "Gd": 7.08}]}, "ground_state": {"method": "r²SCAN", "program": "dft", "energy_above_hull_meV_per_atom": 0, "magnetic_order": "ferromagnetic"}, "notes_on_the_results": {"notes": ["Another cut of this face gives 2.02 J/m²."]}, "run_times": {"this_property": ["The learned potential PET-OMat, first guess at the structure, which DFT may not use (5 atoms): 7 s on 4 vCPUs (Intel Xeon).", "The learned potential PET-OMat, screening and relaxations of candidate slabs, 3 runs (at most 96 atoms): from 18 s (1 face) to 2.6 min (13 faces) on 16 vCPUs, summing to 3.8 min.", "r²SCAN relaxation in a fixed cell, 5 runs (spin-polarised, cell with vacuum): from 62 s (15 atoms, 100 k-points, 5 steps) to 4.4 min (25 atoms, 50 k-points, 6 steps) on 16 vCPUs (Intel Xeon), summing to 12 min.", "r²SCAN single point, 8 runs (spin-polarised): from 40 s (5 atoms, 3,528 k-points) to 3.6 min (25 atoms, 98 k-points, cell with vacuum) on 16 vCPUs (Intel Xeon), summing to 15 min.", "r²SCAN single point, 2 runs (5 atoms, spin-polarised): 2.4 min (2,548 k-points) and 4.3 min (2,450 k-points) on 4 vCPUs (Intel Xeon).", "Together these used 8.6 vCPU-hours.", "These runs were for 5 cuts of its faces together."]}}